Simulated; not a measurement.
{"step": "MoCl4* + H* → MoCl3* + HCl*", "face": "Mo₅Si₃(110)", "about": "Part of a network of reactions for the thermal atomic layer deposition of Mo5Si3 on itself. The slab was cut from the crystal at rev-vdW-DF2's lattice (a = 9.661, c = 4.905 Å), and is 6.8 Å thick, with its lowest 39% of atoms held and Si outermost. In rev-vdW-DF2 it had the lowest surface energy of 18 endings of 3 low-index faces that aren't polar, each in its smallest cell, at chemical potentials midway between those of the film's equilibria with its two neighbouring solids. In rev-vdW-DF2's tests of this slab with Cl, CO and an adatom, a finer k-mesh than the energies' moved an energy of adsorption by up to 0.01 eV (0.7%), a wider cell (where the site was the same) by 0.010 eV (0.5%), and more held layers by 0.11 eV (5.8%), where the percentages are of those energies' mean size.", "method": "Plane-wave PAW DFT in our DFT code. rev-vdW-DF2 made the structures and vibrations, from starts that learned potentials proposed, and r²SCAN+rVV10, optB88-vdW and RPBE are single points on those structures. optB88-vdW is close kin to rev-vdW-DF2, so their agreement shows little, and RPBE has no dispersion, so it binds large fragments too weakly. A star marks what is adsorbed. Each fragment is alone in its cell on a clean face, where a film that grows is crowded and rough. Energies are electronic, with no zero-point energy unless they say so. The slab is Mo30Si24, with its lowest 21 atoms held, in a cell of 1.01 nm² by 22.5 Å, with a dipole correction. Its k-mesh is 2×2 shifted for structures and 3×3 for energies, which are extrapolated from a Gaussian smearing of 0.2 eV. Each energy had a search for lower electronic states. rev-vdW-DF2's also tested for a magnet, and the other methods have spin only where it found one. Wavenumbers are with the slab held still, so by the reduced mass the stretch of a bond to one of its atoms is too low, by up to about half where that atom is much the lighter. Reactants and products are each at their lowest found, and apart, from runs that aren't among those timed here. For a metal complex that any cycle doses, a whole silane, H2, O2, O3 and N2O, that is only among the forms in which it lands from the gas. Atoms count as bonded within 1.22 times the sum of their covalent radii plus 0.1 Å, and hollows of different stacking aren't told apart.", "search": "The learned potential PET-MAD began 36 scans and 80 guesses with the bonds half made, and refined the lowest, which it also tried at 24 other places. Another learned potential climbed from 32 copies of the lowest tops. A second search began from a low pose of MoCl4* that DFT had relaxed. DFT tried 2 of the lowest paths, and a lower one may exist. Moves between sites and conformers are taken to be faster than the step. One calculator jumped between all these structures, which is the likely cause of any warning on its trajectory's energy.", "known_errors": ["Against 15 barriers of small molecules on Ru, Rh, Ir and NiAl, derived from measurements (three are those of functionals that match molecular beams, one of them RPBE), the mean absolute error was 0.41 eV (46% of the mean size) in rev-vdW-DF2, 0.50 (55%) in r²SCAN+rVV10, 0.35 (39%) in optB88-vdW and 0.16 (18%) in RPBE. On average rev-vdW-DF2 put the 7 from the gas 0.56 eV (77%) too low, the 5 splittings on the surface 0.29 eV (31%) too low and the 3 recombinations 0.28 eV (22%) too high. In rev-vdW-DF2, 29 differences between them of over 0.2 eV (0.87 on average) were 58% off, and 86% had the right sign. So rev-vdW-DF2 missed our pass mark (0.2 eV and 25%, with differences under 50% off and 85% right in sign). RPBE met it. Trends between faces are barely tested. No measured case had a halogen, a precursor or a large ligand, or was on Mo or a silicide.", "In all 26 whole reactions that were checked against tabulated enthalpies (of metal halides, carbonyls and RuO₄), all four methods put the way from the gaseous precursor to the film too far uphill, by a mean 1.6 to 1.9 eV a molecule (47% to 57% of the mean size). Their spread doesn't show this error, and how it's shared among the steps is unknown.", "A random 162 steps were searched again on PET-MAD alone, about three times as hard and from another seed. In rev-vdW-DF2 its top was over 0.1 eV lower (about 14% of a typical barrier) in 24, and that much higher in 11. Only 10 of the lower ones were converged saddles that lead to the products, and those were at most 0.5 eV lower.", "As a test of the program alone, VASP made r²SCAN+rVV10 single points on the same structures for 1099 steps of smaller fragments without spin. Its barriers differed from our DFT code's by a mean 0.004 eV (0.6% of their mean size), and by at most 0.03."], "outcome": "On the lowest proposed path DFT couldn't converge this step's saddle, so the barrier is only an estimate, which may be too high or too low. The top is no stationary point: DFT relaxed it with its reacting coordinates held where PET-MAD's path was highest, and with springs on any other bond within the adsorbate that was about to part. Its distances from the slab were held too, as a first relaxation slid away from that point or was otherwise unsound. ", "reaction_energy_eV": {"rev-vdW-DF2": 0.55, "r²SCAN+rVV10": 0.64, "optB88-vdW": 0.52, "RPBE": 0.26, "range": "0.38 eV, 77% of their mean size (0.12 eV without RPBE)", "signs": "agree"}, "in_rev-vdW-DF2": {"apart": {"MoCl4*": "Mo to 3 Mo and 3 Si; Cl to 1 Si; Cl to 2 Mo (×2)", "H*": "H to 2 Mo", "MoCl3*": "Mo to 3 Mo and 3 Si; Cl to 2 Mo (×2)", "HCl*": "no bond to the slab"}, "at_the_top": {"bonds_to_the_slab_Å": {"Mo1–Si(s)": [2.39, 2.53, 2.54], "Mo1–Mo(s)": [2.78, 3.0, 3.09], "Cl4–Mo(s)": [2.46, 2.59], "Cl5–Mo(s)": [2.48, 2.59], "H6–Si(s)": [1.65], "H6–Mo(s)": [1.86]}, "own_bonds_Å": {"Mo1–Cl2": 2.61, "Mo1–Cl3": 2.41, "Mo1–Cl4": 2.86, "Mo1–Cl5": 2.94}, "bader_charge_e": -1.78, "bader_charges_e": {"Mo1": 0.81, "Cl2": -0.56, "Cl3": -0.53, "Cl4": -0.5, "Cl5": -0.49, "H6": -0.5}, "work_function_eV": {"clean": 4.92, "with_it": 5.88}, "d_band_centre_of_the_bonded_atoms_when_clean_eV": -0.34, "largest_move_of_a_slab_atom_Å": 0.24, "wavenumbers_cm-1": "73i 43i 27i 53 80 86 134 141 154 170 197 205 255 270 320 516 1171 1241", "structure_Å": "Mo1 0.00 0.00 0.79; Cl2 -1.42 -1.77 2.07; Cl3 0.69 1.19 2.77; Cl4 -2.71 0.81 1.20; Cl5 1.23 -2.64 1.22; H6 1.63 -4.69 -0.01; Mo(s) 0.86 0.68 -2.00; Si(s) -0.86 -1.22 -1.08; Mo(s) 1.92 -1.67 -0.96; Mo(s) -1.62 1.51 -0.88; Si(s) 2.38 0.67 0.21; Si(s) 0.67 2.34 0.12; Mo(s) -3.57 -0.38 -0.94; Mo(s) 0.22 -3.82 -0.85; Si(s) 2.95 -4.53 -0.97"}}, "notes": ["Another path has a saddle in rev-vdW-DF2, at +0.83 eV from this top.", "Past the top further bonds part, to give MoCl2* + HCl* + Cl*, so the path doesn't end at the equation's products, and any backward rate follows only from detailed balance."], "doubts": ["Some of these results are doubtful; see the notes after them."], "notes_on_the_results": {"doubts": ["MoCl4* is 0.79 eV higher in rev-vdW-DF2 in the lowest pose found with no bond past the usual limit."]}, "run_times": ["a search for a fragment's poses with the learned potential PET-MAD (59 atoms): 759 s on 16 vCPUs (AMD EPYC).", "a search for a step's saddles with the learned potential PET-MAD, 2 runs (60 atoms): 964 to 3,864 s each on 16 vCPUs (AMD EPYC, Intel Xeon).", "rev-vdW-DF2 search for a saddle and its ends in our DFT code, with the learned potential PET-MAD choosing the steps, 3 runs (60 atoms): 991 to 13,899 s each on 16 vCPUs (AMD EPYC, Intel Xeon).", "rev-vdW-DF2 relaxation of a slab in our DFT code (54 atoms): 20 s on 16 vCPUs (AMD EPYC).", "rev-vdW-DF2 single point on a slab in our DFT code, with a search for lower electronic states, 3 runs (54 to 60 atoms): 14 to 130 s each on 16 vCPUs (AMD EPYC, Intel Xeon).", "r²SCAN+rVV10 single point on a slab in our DFT code, with a search for lower electronic states, 2 runs (54 to 60 atoms): 82 to 105 s each on 16 vCPUs (AMD EPYC, Intel Xeon).", "optB88-vdW single point on a slab in our DFT code, with a search for lower electronic states, 2 runs (54 to 60 atoms): 19 to 28 s each on 16 vCPUs (AMD EPYC).", "RPBE single point on a slab in our DFT code, with a search for lower electronic states, 2 runs (54 to 60 atoms): 16 to 97 s each on 16 vCPUs (AMD EPYC, Intel Xeon).", "searches for saddles and their ends with a learned potential, and not DFT (60 atoms): 34 s on one shared H100.", "rev-vdW-DF2 relaxation of a held top in our DFT code, with the learned potential PET-MAD choosing the steps (60 atoms): 169 s on 16 vCPUs (AMD EPYC).", "rev-vdW-DF2 force constants of an adsorbate by finite differences in our DFT code (60 atoms): 1,063 s on 16 vCPUs (Intel Xeon)."]}